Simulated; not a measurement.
{"material": "MgSe/InP on MgSe(110)", "family": "junctions between semiconductors of different families", "design": {"substrate": "MgSe", "face": "110", "first": "MgSe", "second": "InP"}, "junction": "MgSe/InP on MgSe(110)", "substrate": "MgSe", "face": "110", "method": "VASP. Each layer is strained to the substrate's lattice and relaxed in r²SCAN+rVV10. Its band edges are HSE06's, plus the shift that spin–orbit coupling gives the valence edge in r²SCAN. A superlattice of the two, relaxed in r²SCAN, lines them up. An alloy's conduction edge is the centre of its lowest unfolded valley.", "check_against_measurements": {"summary": "Against 14 measured junctions between families, the barrier for holes missed by 0.38 eV on average and by up to 0.75. Ten have germanium or its tin alloy as one side, six of them from one laboratory, and all ten steps came out too large in size. Only two join a III–V to a II–VI, and both came out about 0.2 eV too small. The other two, with silicon and copper chloride, came out 0.6 eV too small, and silicon-rich layers were left out of these rules after that was seen. Ten were measured on (001), where the offset depends on the interface's make-up, and all were calculated on (110). Barriers for electrons missed by 0.34 on average, their changes were no better than predicting none, and the gaps weren't scored.", "properties": {"barrier for holes": {"bar": "missed, with values 0.38 eV off on average against a bar of 0.34, though its error in a change is 0.17 where predicting no change has 0.49", "least_change_taken_as_resolved": "0.65 eV"}}, "failed": {"barrier for electrons": "an error in a change of 0.34 eV, against a bar of 0.17 and 0.33 for predicting no change"}}, "limits": "The atoms are at rest and the interfaces abrupt. Each layer is taken as coherent and uniform, whether or not it could be grown so. This method's gaps are mostly too small, by up to about 0.3 eV in cubic III–V compounds, 0.5 in cubic II–VI ones and 0.9 in ZnO, so it can close a narrow gap that is really open. Real interfaces between families mix and dope each other, which is left out.", "definition": "A barrier is the step in energy that a carrier meets in passing from the first layer into the second, as the mean of the superlattice's two interfaces. For electrons it is the second layer's conduction edge less the first's, and for holes the first layer's valence edge less the second's.", "barriers_eV": {"HSE06": {"electrons": -0.806, "holes": -1.556}, "HSE06 with spin–orbit coupling": {"electrons": -0.806, "holes": -1.446}}, "alignment_as_calculated": "of type I, with both carriers in the second layer", "first_layer": {"material": "MgSe", "cell": "four atoms", "unstrained_a_by_Vegards_law_A": 5.934, "mean_strain_in_plane_percent": 0.0, "strain_along_growth_axis_percent": -0.0, "mean_tensile_stress_in_plane_GPa": 0.1, "mean_bond_lengths_A": {"Mg–Se": 2.569}, "band_gap_eV": {"HSE06": 3.644, "HSE06 with spin–orbit coupling": 3.523}, "HSE06_valleys_above_conduction_edge_eV": {"Γ": [-0.0], "X": [0.66, 0.66, 0.66], "Δ": [0.85, 0.85, 0.85], "L": [1.62, 1.62, 1.62, 1.62]}, "r2SCAN_splitting_of_top_two_valence_bands_eV": 0.001, "structure_before_relaxing": {"cell_A": [[4.196, 0.0, 0.0], [0.0, 5.934, 0.0], [0.0, 0.0, 4.196]], "symbols": ["Mg", "Se", "Mg", "Se"], "positions_A": [[0.0, 0.0, 1.049], [0.0, 1.484, 3.147], [2.098, 2.967, 3.147], [2.098, 4.45, 1.049]]}, "structure_after_relaxing": {"cell_A": [[4.196, 0.0, 0.0], [0.0, 5.934, 0.0], [0.0, 0.0, 4.196]], "symbols": ["Mg", "Se", "Mg", "Se"], "positions_A": [[0.0, 0.0, 1.049], [0.0, 1.484, 3.147], [2.098, 2.967, 3.147], [2.098, 4.45, 1.049]]}}, "second_layer": {"material": "InP", "cell": "four atoms", "unstrained_a_by_Vegards_law_A": 5.885, "mean_strain_in_plane_percent": 0.83, "strain_along_growth_axis_percent": -0.56, "mean_tensile_stress_in_plane_GPa": 1.1, "mean_bond_lengths_A": {"In–P": 2.558}, "band_gap_eV": {"HSE06": 1.282, "HSE06 with spin–orbit coupling": 1.271}, "HSE06_valleys_above_conduction_edge_eV": {"Γ": [0.0], "L": [0.78, 0.78, 0.91, 0.91], "X": [1.05, 1.05, 1.06], "Δ": [1.11, 1.11, 1.14]}, "r2SCAN_splitting_of_top_two_valence_bands_eV": 0.071, "structure_before_relaxing": {"cell_A": [[4.196, 0.0, 0.0], [0.0, 5.934, 0.0], [0.0, 0.0, 4.141]], "symbols": ["In", "P", "In", "P"], "positions_A": [[0.0, 0.0, 1.035], [0.0, 1.484, 3.106], [2.098, 2.967, 3.106], [2.098, 4.45, 1.035]]}, "structure_after_relaxing": {"cell_A": [[4.196, 0.0, 0.0], [0.0, 5.934, 0.0], [0.0, 0.0, 4.138]], "symbols": ["In", "P", "In", "P"], "positions_A": [[0.0, -0.007, 1.034], [-0.0, 1.49, 3.104], [2.098, 2.96, 3.104], [2.098, 4.457, 1.034]]}}, "superlattice_before_relaxing": {"cell_A": [[4.196, 0.0, 0.0], [0.0, 5.934, 0.0], [0.0, 0.0, 33.336]], "symbols": ["Mg", "Se", "Mg", "Se", "Mg", "Se", "Mg", "Se", "Mg", "Se", "Mg", "Se", "Mg", "Se", "Mg", "Se", "In", "P", "In", "P", "In", "P", "In", "P", "In", "P", "In", "P", "In", "P", "In", "P"], "positions_A": [[4.196, 0.0, 1.049], [4.196, 1.484, 3.147], [2.098, 2.967, 3.147], [2.098, 4.45, 1.049], [4.196, 0.0, 5.245], [4.196, 1.484, 7.343], [2.098, 2.967, 7.343], [2.098, 4.45, 5.245], [4.196, 0.0, 9.441], [4.196, 1.484, 11.539], [2.098, 2.967, 11.539], [2.098, 4.45, 9.441], [4.196, 0.0, 13.637], [4.196, 1.484, 15.735], [2.098, 2.967, 15.735], [2.098, 4.45, 13.637], [4.196, 5.927, 17.818], [4.196, 1.49, 19.887], [2.098, 2.96, 19.887], [2.098, 4.457, 17.818], [4.196, 5.927, 21.956], [4.196, 1.49, 24.025], [2.098, 2.96, 24.025], [2.098, 4.457, 21.956], [4.196, 5.927, 26.094], [4.196, 1.49, 28.163], [2.098, 2.96, 28.163], [2.098, 4.457, 26.094], [4.196, 5.927, 30.232], [4.196, 1.49, 32.301], [2.098, 2.96, 32.301], [2.098, 4.457, 30.232]]}, "superlattice_after_relaxing": {"cell_A": [[4.196, 0.0, 0.0], [0.0, 5.934, 0.0], [0.0, 0.0, 33.336]], "symbols": ["Mg", "Se", "Mg", "Se", "Mg", "Se", "Mg", "Se", "Mg", "Se", "Mg", "Se", "Mg", "Se", "Mg", "Se", "In", "P", "In", "P", "In", "P", "In", "P", "In", "P", "In", "P", "In", "P", "In", "P"], "positions_A": [[4.196, 0.008, 1.045], [4.196, 1.45, 3.173], [2.098, 2.923, 3.172], [2.098, 4.434, 1.087], [4.196, -0.031, 5.261], [4.196, 1.46, 7.349], [2.098, 2.939, 7.345], [2.098, 4.423, 5.252], [4.196, -0.028, 9.438], [4.196, 1.456, 11.532], [2.098, 2.936, 11.523], [2.098, 4.427, 9.435], [4.196, -0.044, 13.612], [4.196, 1.467, 15.697], [2.098, 2.975, 15.739], [2.098, 4.417, 13.611], [4.196, 5.872, 17.909], [4.196, 1.541, 19.884], [2.098, 3.013, 19.866], [2.098, 4.451, 17.764], [4.196, 5.967, 21.953], [4.196, 1.528, 24.024], [2.098, 2.999, 24.024], [2.098, 4.495, 21.951], [4.196, 5.966, 26.096], [4.196, 1.528, 28.169], [2.098, 3.0, 28.167], [2.098, 4.495, 26.096], [4.196, 5.98, 30.254], [4.196, 1.484, 32.356], [2.098, 2.905, 32.211], [2.098, 4.508, 30.235]]}, "run_times": ["r²SCAN+rVV10 relaxation of a strained layer in VASP, 2 runs (4 atoms): 88 to 119 s each on 16 vCPUs (AMD EPYC).", "r²SCAN and HSE06 levels of a strained layer in VASP, 2 runs (4 atoms): 79 to 120 s each on 16 vCPUs (AMD EPYC, Intel Xeon).", "r²SCAN levels of a strained layer, without and with spin–orbit coupling, in VASP, 2 runs (4 atoms): 44 to 53 s each on 16 vCPUs (AMD EPYC, Intel Xeon).", "r²SCAN relaxation of the superlattice in VASP (32 atoms): 1,122 s on 16 vCPUs (Intel Xeon)."]}